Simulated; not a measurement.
{"formula": "H2O", "space_group": "Cmc2_1", "property": "orbital make-up of the electronic states", "method": {"name": "r²SCAN+rVV10, with Löwdin's projections of the states", "program": "our DFT code", "known_error": "In our tests on 61 crystals, our DFT code and VASP agreed within 0.05 eV on a centre and 1 point on a share nine times in ten, but another choice of orbitals often changes a share by 10 to 60% of itself, and typically moves a centre by 0.1 eV, or by 0.3 for an early metal's d and 0.7 for a metal's p."}, "notes": ["Our DFT code projects the states on free atoms' orbitals, made orthogonal by Löwdin's method, and our own script averages over energy, so counts and shares are approximate.", "A shell's centre is the mean energy of the middle 80% of its filled states, over all its element's atoms, and its marks are the means around their 10% and 90% points. Its count includes its share of the bonds, so a formally empty shell has one too.", "What a shell has below the lowest energy that is counted, as in the 2s bands of N, O and F, is left out, so its count can be short.", "Energies are from the valence-band top, and states are counted down to −12 eV. A shell may have gaps between its marks, so its centre is a mean and needn't be a level. Weight in a distant band can pull a mark far out, and the centre too.", "The shares of the highest filled and the lowest empty state are means over any states that are degenerate with them. Those within 0.3 eV can differ, since a flatter band nearby can outweigh that state.", "The rest of the states lies in shells that aren't named, such as most elements' outer s, or in no orbital, as between the atoms.", "The remaining notes are on the crystal's structure and ground state.", "In a crystal of molecules, the gap in r²SCAN+rVV10 was typically 35 to 45% narrower than by G₀W₀ in our tests."], "values": {"filled_shells": {"H 1s": {"electrons_per_atom": 0.4, "centre_eV": -5.54, "lower_mark_eV": -6.0, "upper_mark_eV": -2.8}, "O 2p": {"electrons_per_atom": 5.0, "centre_eV": -2.41, "lower_mark_eV": -6.0, "upper_mark_eV": -0.1}}, "shares_within_0.3_eV_of_the_valence_band_top_percent": {"O 2p": 99, "the rest": 1}, "shares_within_0.3_eV_of_the_conduction_band_bottom_percent": {"H 1s": 61, "O 2p": 2, "the rest": 38}, "shares_of_the_highest_filled_state_percent": {"O 2p": 99, "the rest": 1}, "shares_of_the_lowest_empty_state_percent": {"H 1s": 62, "O 2p": 1, "the rest": 37}}, "structure": {"cell": {"a": 4.372, "b": 7.642, "c": 7.105}, "sites": [["H", "4a", 0, 0.037, 0], ["H", "4a", 0, 0.1617, 0.179], ["H", "8b", 0.1812, 0.2354, 0.4629], ["O", "4a", 0, 0.1612, 0.0397], ["O", "4a", 0, 0.1706, 0.4169]], "relaxed_in": "r²SCAN+rVV10", "starting_structure": "a measured one, of the deuterated compound, from the Crystallography Open Database"}, "ground_state": {"method": "r²SCAN+rVV10", "program": "our DFT code", "energy_above_hull_meV_per_atom": 0, "magnetic_order": "none"}, "notes_on_the_results": {"notes": ["The remaining notes are on the crystal's structure and ground state.", "Its volume ends 8% smaller than in the measured structure from which it began. The calculation leaves out thermal and zero-point expansion."]}, "run_times": {"this_property": ["Our DFT code, r²SCAN+rVV10 single point with density of states (12 atoms, 196 k-points, 1,800-point k-mesh for the density of states): 14 s on 16 vCPUs (AMD EPYC)."]}}